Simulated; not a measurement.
{"formula": "KH3Se2O6", "space_group": "Pbcn", "property": "cell", "units": {"volume": "Å³ per atom", "a": "Å", "b": "Å", "c": "Å"}, "notes": ["A calculated cell leaves out zero-point and thermal expansion, unless its method names them.", "The starting structure is a calculated one from the Materials Project, with 48 atoms in the primitive cell.", "In the real crystal, the H of each of the shortest hydrogen bonds lies in one of two places at random. Here it lies midway between them.", "A method without structure_from relaxed the crystal itself. Its time sums all of its runs on this crystal, with any search of magnetic orders. A method with structure_from starts from that ground state, whose runs its time leaves out, and so does one with relaxed_again_from, which then relaxes the crystal by its own method. Runs on elements and free atoms, which many crystals share, are mostly left out too. Machines differ, so like runs' times can differ severalfold. K-points are counted before symmetry."], "calculated": {"the local density approximation": [{"method": "LDA", "program": "our DFT code", "values": {"volume": 11.7, "a": 15.51, "b": 5.948, "c": 6.087}, "vCPU_hours": 0.78, "longest_run": "Our DFT code, LDA single point (48 atoms, 18 k-points, spin-polarised): 2.9 min on 4 vCPUs (Intel Xeon)"}], "GGAs": [{"method": "AM05", "program": "VASP 6.6.1", "values": {"volume": 14.62, "a": 16.523, "b": 6.534, "c": 6.501}}, {"method": "BLYP", "program": "our DFT code", "values": {"volume": 15.88, "a": 16.849, "b": 6.712, "c": 6.738}, "vCPU_hours": 0.65, "longest_run": "Our DFT code, BLYP single point (48 atoms, 18 k-points, spin-polarised): 3.0 min on 4 vCPUs (Intel Xeon)"}, {"method": "PBE", "program": "VASP 6.6.1", "values": {"volume": 14.89, "a": 16.555, "b": 6.568, "c": 6.575}}, {"method": "PBE", "program": "our DFT code", "values": {"volume": 14.89, "a": 16.558, "b": 6.569, "c": 6.57}, "vCPU_hours": 0.56, "longest_run": "Our DFT code, PBE single point (48 atoms, 18 k-points, spin-polarised): 2.8 min on 4 vCPUs (Intel Xeon)"}, {"method": "PBEsol", "program": "our DFT code", "values": {"volume": 13.2, "a": 15.985, "b": 6.263, "c": 6.331}, "vCPU_hours": 0.54, "longest_run": "Our DFT code, PBEsol single point (48 atoms, 18 k-points, spin-polarised): 3.0 min on 4 vCPUs (Intel Xeon)"}, {"method": "PBEsol", "program": "VASP 6.6.1", "values": {"volume": 13.2, "a": 15.985, "b": 6.261, "c": 6.331}}, {"method": "revPBE", "program": "our DFT code", "caution": "Some of these results are doubtful; see the notes after them.", "values": {"volume": 17.48, "a": 17.711, "b": 6.897, "c": 6.867}, "vCPU_hours": 0.71, "longest_run": "Our DFT code, revPBE single point (48 atoms, 18 k-points, spin-polarised): 3.0 min on 4 vCPUs (Intel Xeon)", "notes_on_the_results": {"notes": ["Its layers, chains or molecules are all but unbound in this functional, so its volume probably depends on where the relaxation stopped."]}}, {"method": "RPBE", "program": "our DFT code", "caution": "Some of these results are doubtful; see the notes after them.", "values": {"volume": 17.49, "a": 17.577, "b": 6.917, "c": 6.907}, "vCPU_hours": 0.84, "longest_run": "Our DFT code, RPBE single point (48 atoms, 18 k-points, spin-polarised): 2.9 min on 4 vCPUs (Intel Xeon)", "notes_on_the_results": {"notes": ["Its layers, chains or molecules are all but unbound in this functional, so its volume probably depends on where the relaxation stopped."]}}], "GGAs with dispersion forces": [{"method": "BEEF-vdW", "program": "VASP 6.6.1", "values": {"volume": 15.12, "a": 16.594, "b": 6.585, "c": 6.64}}, {"method": "optB86b-vdW", "program": "VASP 6.6.1", "values": {"volume": 12.94, "a": 15.986, "b": 6.163, "c": 6.304}}, {"method": "optB88-vdW", "program": "VASP 6.6.1", "values": {"volume": 13.0, "a": 15.995, "b": 6.177, "c": 6.313}}, {"method": "PBE+D3", "program": "our DFT code", "values": {"volume": 13.35, "a": 16.005, "b": 6.272, "c": 6.384}, "vCPU_hours": 0.6, "longest_run": "Our DFT code, PBE+D3 single point (48 atoms, 18 k-points, spin-polarised): 2.9 min on 4 vCPUs (Intel Xeon)"}, {"method": "rev-vdW-DF2", "program": "VASP 6.6.1", "values": {"volume": 13.08, "a": 16.004, "b": 6.204, "c": 6.322}}, {"method": "revPBE+D3", "program": "our DFT code", "values": {"volume": 13.49, "a": 15.979, "b": 6.284, "c": 6.448}, "vCPU_hours": 0.55, "longest_run": "Our DFT code, revPBE+D3 single point (48 atoms, 18 k-points, spin-polarised): 3.0 min on 4 vCPUs (Intel Xeon)"}, {"method": "rVV10", "program": "VASP 6.6.1", "values": {"volume": 13.05, "a": 15.985, "b": 6.195, "c": 6.327}}, {"method": "vdW-DF-cx", "program": "VASP 6.6.1", "values": {"volume": 13.1, "a": 16.038, "b": 6.199, "c": 6.326}}, {"method": "vdW-DF2", "program": "VASP 6.6.1", "values": {"volume": 14.08, "a": 16.272, "b": 6.391, "c": 6.5}}, {"method": "vdW-DF3-opt2", "program": "VASP 6.6.1", "values": {"volume": 12.8, "a": 15.92, "b": 6.146, "c": 6.28}}], "meta-GGAs": [{"method": "LAK", "program": "VASP 6.6.1", "values": {"volume": 13.09, "a": 16.038, "b": 6.203, "c": 6.314}}, {"method": "MS2", "program": "VASP 6.6.1", "values": {"volume": 13.8, "a": 16.294, "b": 6.35, "c": 6.4}}, {"method": "revTPSS", "program": "VASP 6.6.1", "values": {"volume": 14.74, "a": 16.687, "b": 6.527, "c": 6.497}}, {"method": "r²SCAN", "program": "our DFT code", "values": {"volume": 13.27, "a": 16.124, "b": 6.234, "c": 6.336}, "vCPU_hours": 0.65, "longest_run": "Our DFT code, r²SCAN single point with band energies (48 atoms, 18 k-points, bands at 36 k-points): 49 s on 16 vCPUs (Intel Xeon)"}, {"method": "r²SCAN", "program": "VASP 6.6.1", "values": {"volume": 13.25, "a": 16.126, "b": 6.23, "c": 6.333}}, {"method": "r²SCAN+D3", "program": "our DFT code", "values": {"volume": 12.75, "a": 15.959, "b": 6.115, "c": 6.271}, "vCPU_hours": 0.42, "longest_run": "Our DFT code, r²SCAN+D3 single point with band energies (48 atoms, 18 k-points, bands at 48 k-points): 27 s on 16 vCPUs (Intel Xeon)"}, {"method": "r²SCAN+D4", "program": "our DFT code", "values": {"volume": 12.83, "a": 15.984, "b": 6.135, "c": 6.282}, "vCPU_hours": 0.41, "longest_run": "Our DFT code, r²SCAN+D4 relaxation (48 atoms, 18 k-points, 10 steps): 30 s on 16 vCPUs (Intel Xeon)"}, {"method": "r²SCAN+rVV10", "program": "our DFT code", "values": {"volume": 12.59, "a": 15.927, "b": 6.075, "c": 6.246}, "vCPU_hours": 0.55, "longest_run": "Our DFT code, r²SCAN+rVV10 single point with band energies (48 atoms, 18 k-points, bands at 48 k-points): 43 s on 16 vCPUs (AMD EPYC)"}, {"method": "SCAN", "program": "VASP 6.6.1", "values": {"volume": 13.0, "a": 16.023, "b": 6.171, "c": 6.312}}], "hybrid functionals": [{"method": "B3LYP", "program": "our DFT code", "values": {"volume": 14.97, "a": 16.597, "b": 6.564, "c": 6.595}, "vCPU_hours": 2.8, "longest_run": "Our DFT code, B3LYP relaxation (48 atoms, 9 k-points, 9 steps): 6.8 min on 16 vCPUs (Intel Xeon)"}, {"method": "HSE06", "program": "our DFT code", "values": {"volume": 14.36, "a": 16.452, "b": 6.468, "c": 6.48}, "vCPU_hours": 1.6, "longest_run": "Our DFT code, HSE06 relaxation (48 atoms, 9 k-points, 10 steps): 2.5 min on 16 vCPUs (Intel Xeon)"}, {"method": "HSE06", "program": "VASP 6.6.1", "values": {"volume": 14.2, "a": 16.454, "b": 6.428, "c": 6.442}}, {"method": "HSE06+D3", "program": "our DFT code", "values": {"volume": 12.89, "a": 15.882, "b": 6.182, "c": 6.302}, "vCPU_hours": 1.2, "longest_run": "Our DFT code, HSE06+D3 relaxation (48 atoms, 9 k-points, 9 steps): 2.1 min on 16 vCPUs (Intel Xeon)"}, {"method": "HSEsol", "program": "our DFT code", "values": {"volume": 13.14, "a": 16.011, "b": 6.25, "c": 6.303}, "vCPU_hours": 4.6, "longest_run": "Our DFT code, HSEsol relaxation (48 atoms, 9 k-points, 8 steps): 12 min on 16 vCPUs (AMD EPYC)"}, {"method": "PBE0", "program": "our DFT code", "values": {"volume": 14.33, "a": 16.446, "b": 6.464, "c": 6.471}, "vCPU_hours": 1.4, "longest_run": "Our DFT code, PBE0 relaxation (48 atoms, 9 k-points, 10 steps): 1.9 min on 16 vCPUs (AMD EPYC)"}, {"method": "r²SCAN0", "program": "our DFT code", "values": {"volume": 13.16, "a": 16.082, "b": 6.228, "c": 6.307}, "vCPU_hours": 1.2, "longest_run": "Our DFT code, r²SCAN0 relaxation (48 atoms, 9 k-points, 7 steps): 79 s on 16 vCPUs (AMD EPYC)"}, {"method": "r²SCANh", "program": "our DFT code", "values": {"volume": 13.23, "a": 16.107, "b": 6.231, "c": 6.326}, "vCPU_hours": 1.1, "longest_run": "Our DFT code, r²SCANh relaxation (48 atoms, 9 k-points, 6 steps): 80 s on 16 vCPUs (Intel Xeon)"}]}, "without_a_value": [{"methods": ["r²SCAN in ABINIT"]}, {"methods": ["r²SCAN-L in VASP"], "why": "Our set-up doesn't run it."}, {"methods": ["OFR2 in VASP"], "why": "Our set-up doesn't run it."}]}